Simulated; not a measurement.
{"formula": "Ba3Ag9Ga2", "space_group": "Immm", "property": "optical response and colour of a metal", "method": {"name": "r²SCAN", "program": "dft", "known_error": "In our tests on 21 metals, its reflectance near 633 nm missed the measured one by 4 percentage points in the median, but by 19 to 28 in copper, TiN and AuAl₂, and in an earlier test by 38 in VN."}, "notes": ["The spectrum is that of independent particles, without local fields or spin–orbit coupling. The free electrons' damping isn't calculated, but taken as 0.1 eV. The transitions between bands are smeared by 0.1 eV, and their lifetimes, which would smooth peaks and dips, are left out.", "A reflectance is a flat surface's at normal incidence, and the colour is that of its mirror reflection in daylight. They and ε are means over polarisations. The film is free-standing and has that mean ε, and the sunlight is AM1.5G. The sphere is far smaller than the wavelength, and a value for a range is a mean over photon energy.", "r²SCAN puts the filled d bands of Ag too high, so any transitions from them begin too low, in a true metal by some tenths of an eV.", "The lowest plasmon is taken as the first energy at which ε₁ rises through zero with an ε₂ under 2, or under 5 if that zero is sharp. The strongest peak of energy loss can lie far higher."], "structure": {"cell": {"a": 4.804, "b": 10.377, "c": 13.52}, "sites": [["Ba", "2a", 0, 0, 0], ["Ba", "4i", 0, 0, 0.3085], ["Ag", "2d", 0.5, 0, 0.5], ["Ag", "8l", 0, 0.2804, 0.1182], ["Ag", "8l", 0, 0.3519, 0.3285], ["Ga", "4h", 0, 0.2231, 0.5]], "relaxed_in": "r²SCAN", "starting_structure": "a guess, made by putting other elements into a known structure and scaling its cell"}, "values": {"unscreened_plasma_energy_of_free_electrons_eV": 3.48, "least_unscreened_plasma_energy_over_polarisations_eV": 3.17, "polarisation_of_plasmon_and_onset": "along a", "lowest_plasmon_eV": 7.77, "interband_onset_eV": null, "reflectance_percent": {"450 nm": 64, "550 nm": 64, "633 nm": 66, "650 nm": 67}, "permittivity_at_633_nm": {"ε1": -10, "ε2": 14}, "interband_ε2": {"0.5 eV": 84, "0.75 eV": 59, "1 eV": 35, "1.25 eV": 29, "1.5 eV": 21, "2 eV": 13, "3 eV": 5.1, "5 eV": 4.3}, "plasmonic_quality_−ε1/ε2_at_633_nm": 0.76, "colour_CIELAB": {"L*": 84, "a*": 1, "b*": 0, "C*": 1}, "sunlight_absorbed_by_an_opaque_piece_percent": 33, "daylight_through_a_10_nm_film_percent": 33, "width_of_hyperbolic_range_eV": 0.0, "absorption_of_a_small_sphere_in_water_um2_per_um3": {"400 to 700 nm": 27, "700 to 1350 nm": 5.1}, "mean_interband_ε2_from_800_to_2500_nm": 42}, "ground_state": {"method": "r²SCAN", "program": "dft", "energy_above_hull_meV_per_atom": 78, "magnetic_order": "none"}, "notes_on_the_results": {"notes": ["The free electrons' plasma energy is 3.48 eV (3.9 along a, 3.3 along b and 3.2 along c). The plasmon is given for light polarised along a, where the crystal conducts best. That polarisation's ε₁ first rises through zero at 4.31 eV, but with an ε₂ of 3.4 that is too damped to count as a plasmon. With such a loss a zero counts only if its width is under a fifth of its energy, and this one's width is 3.91 eV. The lowest zero that is sharp, or has little loss, is the plasmon at 7.77 eV. By axis, the lowest plasmons are: 7.77 eV (a zero at 4.31 eV is too damped) along a, none under 8 eV (a zero at 3.99 eV is too damped) along b and 7.86 eV (a zero at 3.96 eV is too damped) along c.", "Up to 8 eV, the mean ε₂ of the transitions between bands has a local peak of 4.5 at 4.7 eV. For light polarised along a, the ε₂ of the transitions between bands is already over 1 at 0.3 eV, the lowest energy that is looked at, so no onset is given. A clear window, in which it stays under 1 just above the plasmon, is looked for only where the plasmon lies under 5 eV.", "At 633 nm, by axis, ε is −11 + 14i along a, −6.0 + 14i along b and −14 + 14i along c. Depending on the polarisation, it reflects 68% along a, 58% along b and 72% along c, a contrast of 14 points.", "Between 0.5 and 5 eV, a small sphere of it in water absorbs with its most prominent peak at 3.40 eV, where its cross-section for each volume is 100 μm² per μm³ and ε is −3.6 + 3.0i for the polarisation that absorbs most. The sphere's plasmon needs ε₁ near −3.5 and a small ε₂.", "From 4.52 eV to 5.28 eV, ε₁ is negative for one polarisation and positive for another, and that is the widest of several such stretches. But to count as hyperbolic it has to be larger in size than ε₂ in both, and no such range is 0.05 eV wide. Within that stretch it comes nearest at 4.67 eV, where ε is 0.12 + 3.7i along a, 0.59 + 4.5i along b and −0.69 + 5.3i along c."]}, "run_times": {"this_property": ["r²SCAN single point with independent-particle optics (14 atoms, 288 k-points, 144-point k-mesh for the optics, 225 bands, k·p interpolation between the k-points): 56 s on 16 vCPUs (AMD EPYC)."]}}